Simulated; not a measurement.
{"formula": "MgMo3S4", "space_group": "P-1", "property": "point defect", "of": {"defect": "F on S's site", "site": ["S", "2i", 0.2101, 0.673, 0.2027]}, "method": {"name": "HSE06 supercell at one k-point, with the atoms held where r²SCAN left them after a search in PBEsol, and corrected for its size", "program": "VASP 6.6.1, with our DFT code for the band gap and the permittivities, and pydefect 0.10.1 for the correction"}, "notes": ["Only the nearest neighbours are listed, so longer bonds may be left out.", "The remaining notes are on the crystal's structure and ground state.", "The gap in r²SCAN is typically 20 to 30% too narrow, by our tests."], "caution": "Some of these results are doubtful; see the notes after them.", "structure": {"cell": {"a": 6.691, "b": 6.627, "c": 6.571, "alpha": 98.09, "beta": 90.94, "gamma": 100.07}, "sites": [["Mg", "2i", 0.1026, 0.291, -0.0169], ["Mo", "2i", 0.2359, 0.0313, 0.4164], ["Mo", "2i", 0.3962, 0.7282, 0.5411], ["Mo", "2i", 0.4562, 0.0957, 0.7694], ["S", "2i", 0.1128, 0.8767, 0.7312], ["S", "2i", 0.2101, 0.673, 0.2027], ["S", "2i", 0.2894, 0.3616, 0.636], ["S", "2i", 0.402, 0.2061, 0.1441]], "relaxed_in": "r²SCAN", "starting_structure": "a calculated one from the Materials Project"}, "values": {"host_band_gap_eV": 1.89, "stable_charges": null, "transition_levels": [{"charges": "+1/-1", "above_valence_band_eV": null, "below_conduction_band_eV": null}]}, "ground_state": {"method": "r²SCAN", "program": "our DFT code", "energy_above_hull_meV_per_atom": 0, "magnetic_order": "none"}, "notes_on_the_results": {"notes": ["Charges from +1 to −3 were calculated, in a supercell of 48 atoms whose images lie 9.5 Å apart. There, at one mean-value k-point, away from Γ, VASP relaxed 22 defect structures with PBEsol, and then, with r²SCAN, the best at each charge that the defect held. A relaxation stops, often at its first step in the second functional, once it is predicted to gain under 4 meV more in the first or 8 meV in the second, and that gain is counted. One that runs out of steps may have up to 50 meV left. The size correction (after Kumagai and Oba) uses a static permittivity of 15 to 26 by axis. Of three sites it is on the one that is lowest at a charge of +1, by 0.04 and 0.37 eV in PBEsol. Its other charges were started only there, and on another site its levels may differ. Of the four sites that S has, only three were calculated.", "VASP then ran HSE06 on three of the defect's structures and on the perfect cell, with the atoms held. Those are the states that were stable in r²SCAN or might become so, and the hybrid hasn't tested any other charge. The valence-band top is the perfect cell's highest level, moved by r²SCAN's step from its k-point to the true top, and the gap of 1.9 eV is HSE06's by our DFT code.", "As the Fermi level rises through the gap, the defect's charge seems to go from +1 to −1. (+1/−1) isn't settled: at a charge of 0, its hole might trap itself in so polar a crystal, and no distortion that would trap it was calculated. Whatever that state's energy, the charges +1 and −1 cross 0.78 eV above the valence-band top and 1.11 eV below the conduction-band bottom, so the acceptor level is at least that deep. The charge of +1 may not be stable at all, since the state at a charge of 0 may lie lower.", "Counting from the valence-band top, the study from r²SCAN's energies, in the same gap, has (+1/−1) unsettled at 0.78 eV.", "At a charge of +1, it has 1 Mg at 2.07 Å and 3 Mo at 2.30 to 2.61 Å, where S had 2 Mg at 2.47 to 2.70 Å and 3 Mo at 2.47 to 2.56 Å (of which 1 Mg is now 3.55 Å away), and lies 0.5 Å off the site. At a charge of −1, it has 2 Mg at 1.83 Å, where S had 2 Mg at 2.47 to 2.70 Å and 3 Mo at 2.47 to 2.56 Å (of which 3 Mo are now 3.44 to 3.80 Å away), and lies 1.3 Å off the site, and one Mg atom has moved 0.7 Å towards the defect's site.", "The remaining notes are on the crystal's structure and ground state.", "The crystal's relaxation moved far from the starting structure."], "on_the_method": {"known_error": "Twenty donors' levels were 0.13 eV from measured ones on average, but the eight deeper than 0.1 eV were 0.3 off and the worst 1.2."}}, "run_times": {"this_property": ["Our DFT code, r²SCAN single point (16 atoms, 36 k-points): 9 s on 4 vCPUs (AMD EPYC).", "Our DFT code, HSE06 single point with band energies (16 atoms, 60 k-points, bands at 10 k-points): 6.1 min on 16 vCPUs (Intel Xeon).", "Our DFT code, r²SCAN single point with band energies (16 atoms, 80 k-points, bands at 4 k-points): 5 s on 16 vCPUs (AMD EPYC).", "Our DFT code, r²SCAN DFPT Γ-point phonons, permittivity and Born charges with their ground state (16 atoms, 90 k-points, further k-points of its own for the field's response): 74 s on 16 vCPUs (AMD EPYC).", "pydefect, finite-size charge corrections, 26 runs: 2 to 4 s each on 4 vCPUs (AMD EPYC), summing to 72 s.", "Its runs, timed or not, include those on the perfect crystal, and the semilocal search for the defect's structures."]}}